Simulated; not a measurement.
{"property": "capture of carriers at a defect's level", "host": "α-Al₂O₃", "formula": "Al2O3", "space_group": "R-3c", "defect": "C on a site of Al next to La on a site of Al", "symbol": "C_Al–La_Al", "level": "(+1/0)", "method": "Every value is calculated by DFT, and not measured, in our plane-wave PAW DFT code. Each is under its method's name: the screened hybrid HSE06; DD-r²SCAN, which is r²SCAN with a share of 1/ε∞ = 0.322 of unscreened exact exchange; the middle-range hybrid HISS; or plain r²SCAN, whose gap is too narrow. The cell has 190 sites, on r²SCAN's lattice, with one mean-value k-point and smooth cutoffs centred on 510 eV (HSE06 and HISS) and 540 eV (DD-r²SCAN and r²SCAN). Each charge's start came from a search of many sites, shapes and spins in r²SCAN and HSE06, on an earlier build. HSE06 relaxed those starts. To find two states that a downhill path joins, one charge's structure is then given the other charge and relaxed. Each method relaxed both states at those spins, and followed each along the line through the minima, with closed shells kept unpolarised. Lower electronic states were searched for at both minima's structures, and not at the other points. The points take a looser SCF tolerance than the default, which moved a test's energy by under 0.2 meV. Where the carrier leaves its orbital on the defect, the difference of the two curves is extended as a straight line. Levels have Kumagai and Oba's correction (Phys. Rev. B 89, 195205), and count from that method's own band edges. The ions beyond the cell are added, as a second vibration that a point charge displaces, to the relaxation energies, Huang–Rhys factors, light, barriers and cross-sections. Cross-sections follow Alkauskas, Yan and Van de Walle (Phys. Rev. B 90, 075202), on each method's anharmonic curves. All take HSE06's electron–phonon coupling with the bands within 26 meV of the edge, uncorrected for the cell's charge, and a point charge's Sommerfeld factor at HSE06's harmonic mean mass. That analysis is by our own code. There is no spin–orbit coupling, dispersion term, vibrational entropy or narrowing of the gap by vibrations.", "lab_check": {"result": "This kind missed most of the marks that were set before it was compared with measurements. Only its levels passed. The figures are HSE06's, mostly for Si, Ge and GaN, and no gate oxide or silicon nitride was checked.", "levels": "Passed in HSE06 and DD-r²SCAN, and missed in the other two. 55 of 57 were found, and missed by 0.13 eV on average (10% of the gap), and by up to 0.67. DD-r²SCAN's missed by 0.13, HISS's by 0.18 and r²SCAN's by 0.28. Differences within a host missed by 0.14 eV, which is 90% of their mean size, though those over 0.2 eV had the right sign in 93% of pairs. The only three in oxides (Ga₂O₃ and ZnO) were all about 0.4 eV too shallow (34 to 71% of their depth). HSE06's gaps of GaN and AlN are 8% too narrow, and the other hybrids' 5 to 16% too wide. Oxides' gaps may be further off.", "relaxation_energies": "Missed. 20 were too large by 0.17 eV on average (53% of the measured mean), as an offset and not a factor, and the other hybrids' were larger still. In GaN about 0.07 eV of that comes from how the measured ones are defined. Changes within a host were good to 28%, and those over 0.1 eV had the right sign in 96% of pairs. Ten phonon energies were 37% too low, largely as they leave out the ions beyond the cell.", "light": "Missed. All 16 energies were too low, by 0.45 eV on average (17%; DD-r²SCAN's missed by 12% and HISS's by 11%) and by up to 1.3 in ZnO, though changes over 0.2 eV within a host all had the right sign. Ten widths in GaN were within 11% on average, but their order was unreliable.", "cross_sections": "Missed badly. 30 of 44 got a value. The 16 that release under three times their relaxation energy were off by a median factor of 10, and by up to 10⁵. The other 14 were off by a median factor of about 6,000, and by up to 10¹⁰ or more, nearly all too low, as were all 7 at attractive centres.", "barriers": "Missed. The cross-sections' own had a value for only 11, which missed by 0.02 eV on average, or as much as their size. Of the 16 classical barriers on the curves, 8 were under 0.1 eV, and the rest were 0.12 to 2.3 eV. So a high barrier or a small cross-section here doesn't show that the real capture is slow."}, "known_error": "A random sample, of 69 levels of 25 defects, was repeated in HSE06 in a cell about twice as large, at one k-point. In gaps over 2 eV the levels moved by 0.3% of the gap on average, the relaxation energies by 1.5% of their mean and the barriers by 5% of theirs. In narrower gaps those were 1.3%, 7% and 27%, the last mostly in a few cases. Cross-sections typically moved under twofold, but at worst by over 10⁵ (in Ge). By the later, fuller set of those repeats, about one in nine distances between the minima, and one in seven Huang–Rhys factors, moved by 10% or more. Searching 26 crossings in all coordinates changed their barriers by about 20% of their mean, and lowered 5 by over 0.1 eV. In a small cell, VASP's HSE06 repeated 172 sums of the two relaxation energies to 0.3% of their mean in the wider gaps, and to 0.5% in the narrower. In one more it ended in another electronic state, and was 55% higher. A barrier that rests on an extended curve is rough. Searching 61 defects again, with three times the random moves, found a lower state at 7 of their 183 stable charges (4%).", "definitions": "Q is the mass-weighted distance along the straight line from the higher charge's minimum (x = 0) to the lower's (x = 1). A charge's relaxation energy is its energy at the other's structure above its own minimum. Its phonon energy is from the cell's curvature along Q about that minimum, and its Huang–Rhys factor counts the phonons in its relaxation. A barrier on the curves is the least classical energy at which the two states meet, with the carrier at its band's edge. Tunnelling or a crossing off the line can make a real activation energy far lower, and a repulsive centre's field adds to it. Marcus's is (released − λ)²/4λ, for the mean relaxation energy λ, where the two are within twofold. A capture is inverted if it releases more than the final charge's relaxation energy. Light's energies are vertical ones, between the level and that band's edge. They're given where they lie in the gap and both charges keep the carrier on the defect, and don't show that it glows. A width is at half height, for a Gaussian. It takes one vibration along the line for all those in the cell, and so is narrower than they would give wherever soft and stiff ones both take part. A cross-section is for direct capture by many phonons alone, into one final structure, and is the coefficient over √(3kT/m), with the density-of-states mass. It leaves out capture through excited or hydrogen-like states, other vibrations, Auger capture and light, so a real one can be far larger. The carrier is taken to be in its band, though many oxides trap holes by themselves. A host's atom between the sites, with an empty site beside it, has sometimes just swung aside by about 1 Å, with its bonds whole. A small v is a vacancy.", "notes_with_values_in_HSE06_unless_they_name_another_method": ["Some of these results are doubtful; see the notes after them."], "band_gap_eV": {"HSE06": 8.11, "DD-r²SCAN": 10.15, "HISS": 9.45, "r²SCAN": 7.15}, "level_above_valence_band_eV": {"HSE06": 4.03, "DD-r²SCAN": 4.95, "HISS": 4.6, "r²SCAN": 3.08}, "distance_between_the_minima_u½Å": {"HSE06": 1.79, "DD-r²SCAN": 1.83, "HISS": 1.8, "r²SCAN": 1.79}, "longest_move_of_an_atom_Å": {"HSE06": 0.28, "DD-r²SCAN": 0.28, "HISS": 0.27, "r²SCAN": 0.28}, "part_of_each_relaxation_energy_from_ions_beyond_the_cell_eV": 0.39, "states": [{"charge": 1, "net_spin_μB": 0, "structure_in_HSE06": "One C lies between the sites, with 3 O at 1.25 to 1.30 Å. One La lies 0.58 Å from a 6-fold site of Al, with 11 O at 2.11 to 3.09 Å. A 6-fold site of Al is empty, 1.16 Å from the C and 2.83 Å from the La. Those two atoms are 3.33 Å apart.", "relaxation_energy_eV": {"HSE06": 2.09, "DD-r²SCAN": 2.32, "HISS": 2.31, "r²SCAN": 1.88}, "phonon_energy_meV": {"HSE06": 68, "DD-r²SCAN": 70, "HISS": 71, "r²SCAN": 66}, "Huang_Rhys_factor": {"HSE06": 29.0, "DD-r²SCAN": 31.0, "HISS": 31.0, "r²SCAN": 26.0}}, {"charge": 0, "net_spin_μB": 1, "structure_in_HSE06": "One C lies 0.88 Å from a 6-fold site of Al, with 3 O at 1.33 to 1.41 Å. One La lies 0.62 Å from a 6-fold site of Al, with 10 O at 2.11 to 2.97 Å. Those two atoms are 3.17 Å apart.", "relaxation_energy_eV": {"HSE06": 2.11, "DD-r²SCAN": 2.3, "HISS": 2.25, "r²SCAN": 2.08}, "phonon_energy_meV": {"HSE06": 76, "DD-r²SCAN": 77, "HISS": 78, "r²SCAN": 74}, "Huang_Rhys_factor": {"HSE06": 26.0, "DD-r²SCAN": 28.0, "HISS": 27.0, "r²SCAN": 26.0}}], "electron_capture": {"reaction": "C_Al–La_Al(+1) + e⁻ → C_Al–La_Al(0)", "centre": "attractive", "energy_released_eV": {"HSE06": 4.09, "DD-r²SCAN": 5.2, "HISS": 4.85, "r²SCAN": 4.07}, "barrier_on_the_curves_eV": {"DD-r²SCAN": "not found, as the level stops moving"}, "Marcus's_barrier_eV": {"HSE06": 0.47, "DD-r²SCAN": 0.9, "HISS": 0.73, "r²SCAN": 0.55}, "emitted_light_eV": {"HSE06": 1.98, "DD-r²SCAN": 2.9, "HISS": 2.6, "r²SCAN": 1.99}, "its_width_at_0_K_eV": {"HSE06": 0.79, "DD-r²SCAN": 0.83, "HISS": 0.82, "r²SCAN": 0.79}, "absorbed_light_that_frees_the_carrier_eV": {"HSE06": 6.18, "DD-r²SCAN": 7.52, "HISS": 7.15, "r²SCAN": 5.95}, "doubts_on_the_cross_section": "An attractive centre often captures much faster through its hydrogen-like states.", "direct_multiphonon_cross_section_at_300_K_cm²": {"HSE06": 6.2e-20, "HISS": 2.3e-23, "r²SCAN": 5.3e-20}, "its_range_among_the_hybrids_in_decades": 3.4, "in_HSE06": {"coupling_eV_per_u½Å": 0.042, "coupling_taken_at": "C_Al–La_Al(0)", "Sommerfeld_factor_at_300_K": 10.0, "coefficient_at_300_K_cm³_per_s": 1.2e-12, "cross_section_cm²": {"150 K": 7.6e-20, "450 K": 1.1e-19}, "its_activation_energy_near_300_K_eV": 0.02}}, "hole_capture": {"reaction": "C_Al–La_Al(0) + h⁺ → C_Al–La_Al(+1)", "centre": "neutral", "energy_released_eV": {"HSE06": 4.03, "DD-r²SCAN": 4.95, "HISS": 4.6, "r²SCAN": 3.08}, "Marcus's_barrier_eV": {"HSE06": 0.44, "DD-r²SCAN": 0.75, "HISS": 0.59, "r²SCAN": 0.15}, "emitted_light_eV": {"HSE06": 1.94, "DD-r²SCAN": 2.63, "HISS": 2.29, "r²SCAN": 1.2}, "its_width_at_0_K_eV": {"HSE06": 0.85, "DD-r²SCAN": 0.92, "HISS": 0.93, "r²SCAN": 0.77}, "absorbed_light_that_frees_the_carrier_eV": {"HSE06": 6.14, "DD-r²SCAN": 7.25, "HISS": 6.85, "r²SCAN": 5.16}, "direct_multiphonon_cross_section_at_300_K_cm²": {"HSE06": 1.8e-19, "DD-r²SCAN": 3.5e-22, "HISS": 2.3e-20, "r²SCAN": 5.6e-17}, "its_range_among_the_hybrids_in_decades": 2.7, "in_HSE06": {"coupling_eV_per_u½Å": 0.039, "coupling_taken_at": "C_Al–La_Al(+1)", "Sommerfeld_factor_at_300_K": 1.0, "coefficient_at_300_K_cm³_per_s": 1.5e-12, "cross_section_cm²": {"150 K": 1.7e-19, "450 K": 3.6e-19}, "its_activation_energy_near_300_K_eV": 0.03}}, "agreement_between_methods": {"the_level_lies": {"in the gap's lower half": "HSE06, DD-r²SCAN, HISS and r²SCAN"}, "the_lower_barrier_on_the_curves_is": {"the hole's": "HSE06, HISS and r²SCAN"}, "the_electron's_capture_is": {"inverted": "HSE06, DD-r²SCAN, HISS and r²SCAN"}, "the_hole's_capture_is": {"inverted": "HSE06, DD-r²SCAN, HISS and r²SCAN"}, "range_of_λ_among_the_hybrids_as_percent_of_its_mean": 10}, "atoms_in_HSE06": {"orbital_that_takes_the_carrier": "By Löwdin's projections at x = 0.5 and one k-point, which can make like atoms differ, it has 58% on C1 (mostly p), 9% on O1 (mostly p), 9% on O2 (mostly p) and 7% on O3 (mostly p), and 0% on the half of the atoms that is furthest from the defect.", "bonds_and_near_distances_that_change_most_Å_from_+1_to_0": ["Al3–O1 2.336 → 2.105", "C1–La1 3.327 → 3.168", "Al2–O2 2.041 → 1.901", "O3–Al1 2.091 → 1.970", "O3–C1 1.297 → 1.415", "O2–Al4 2.391 → 2.293"], "columns": "atom | place at x = 0, in Å from the defect's middle | move to x = 1, in Å | moments at x = 0 and 1, in μB | Bader charges likewise", "nearest_atoms": ["C1 | 0.75 -1.07 0.38 | -0.27 0.06 -0.04 | 0.00 0.56 | 2.47 1.75", "La1 | -0.39 1.84 -0.75 | 0.00 0.00 0.03 | 0.00 0.01 | 2.15 2.14", "O1 | 0.75 0.00 -0.25 | 0.09 0.06 -0.11 | 0.00 0.09 | -1.42 -1.45", "O2 | 0.57 -2.17 -0.21 | 0.04 -0.02 -0.08 | 0.00 0.09 | -1.44 -1.48", "O3 | 1.21 -0.93 1.58 | -0.04 0.05 -0.02 | 0.00 0.07 | -1.45 -1.46", "O4 | -2.14 -0.54 -0.53 | -0.02 0.00 0.00 | 0.00 0.01 | -1.69 -1.69", "O6 | -1.11 -2.09 1.82 | -0.01 -0.03 0.01 | 0.00 0.03 | -1.69 -1.69", "O7 | -2.47 1.92 -0.45 | -0.02 0.00 0.00 | 0.00 0.00 | -1.61 -1.61", "O8 | 0.55 3.78 -0.46 | 0.01 0.00 0.00 | 0.00 0.00 | -1.64 -1.64", "O9 | 2.90 -0.67 -0.54 | 0.05 -0.03 -0.01 | 0.00 0.01 | -1.70 -1.71", "Al1 | 2.25 0.72 0.83 | -0.04 -0.09 0.00 | 0.00 0.01 | 2.58 2.58", "O10 | -1.18 0.68 -2.71 | 0.00 0.00 0.00 | 0.00 0.00 | -1.66 -1.67", "Al2 | 2.20 -2.17 -1.44 | -0.03 0.00 0.06 | 0.00 0.01 | 2.58 2.58", "Al3 | 2.19 0.59 -1.99 | -0.03 -0.04 0.07 | 0.00 0.01 | 2.58 2.58", "Al4 | -0.43 -3.59 -1.85 | 0.03 0.03 0.03 | 0.00 0.00 | 2.58 2.58"]}, "curves_in_HSE06": {"columns": "x | Q in u½Å | the cell's energy in eV above its own minimum, of C_Al–La_Al(+1) | of C_Al–La_Al(0). Brackets mark a point that the curve leaves out, as one charge's electrons are changing their state there or before it, and a dash one that wasn't obtained.", "points": ["-1.22 | -2.18 | 2.600 | (5.527)", "-0.90 | -1.60 | 1.399 | 4.304", "-0.58 | -1.04 | 0.598 | 3.334", "-0.28 | -0.50 | 0.140 | 2.484", "0.00 | 0.00 | 0.000 | 1.714", "0.25 | 0.45 | 0.110 | 1.061", "0.50 | 0.89 | 0.440 | 0.507", "1.00 | 1.79 | 1.693 | 0.000", "1.26 | 2.25 | 2.595 | 0.149", "1.52 | 2.71 | 3.637 | 0.597", "1.80 | 3.21 | 4.883 | 1.385", "2.11 | 3.76 | 6.403 | 2.571"]}, "host_crystal": {"primitive_cell_Å": ["-4.7596 0.0000 0.0000", "2.3798 -4.1219 0.0000", "-2.3798 1.3740 4.3321"], "supercell_matrix": [[-2, -3, -1], [0, 2, -1], [3, 0, -1]], "nearest_image_Å": 12.7, "means_over_directions_in_r²SCAN": {"optical_permittivity": 3.1, "static_permittivity": 10.1, "mean_longitudinal_optical_phonon_meV": 108}, "masses_of_one_band_and_valley_in_HSE06": {"electron": {"density_of_states": 0.38, "harmonic_mean": 0.38}, "hole": {"density_of_states": 2.1, "harmonic_mean": 0.9}}}, "notes_on_the_results": {"notes_with_values_in_HSE06_unless_they_name_another_method": ["This C_Al–La_Al(+1) lies 0.48 eV above the lowest that was found at that charge, and so is metastable. The level between the two charges' lowest states is at 4.51 eV from the valence band's edge.", "In C_Al–La_Al(+1), C has left its site.", "In DD-r²SCAN the level stops moving along the line before it reaches the conduction band. An excited state, which an extended curve may follow, or other motions could still take it there, so this doesn't show that electrons are captured slowly."]}, "run_times": ["HSE06 relaxation and search for lower electronic states in our DFT code, 4 runs (190 atoms): 18 to 27 s each on one H100.", "HSE06 in our DFT code: both charges' relaxations, the points of both curves, and the searches for lower electronic states (190 atoms): 171 s on one H100.", "HSE06 relaxation of the perfect supercell, and band edges in the primitive cell, in our DFT code (190 atoms): 22 s on one H200.", "HSE06 electron–phonon couplings with the band edges in our DFT code (190 atoms): 108 s on one H100.", "DD-r²SCAN in our DFT code: both charges' relaxations, the points of both curves, and the searches for lower electronic states (190 atoms): 193 s on one H100.", "DD-r²SCAN relaxation of the perfect supercell, and band edges in the primitive cell, in our DFT code (190 atoms): 14 s on one H200.", "HISS in our DFT code: both charges' relaxations, the points of both curves, and the searches for lower electronic states (190 atoms): 226 s on one H100.", "HISS relaxation of the perfect supercell, and band edges in the primitive cell, in our DFT code (190 atoms): 28 s on one H200.", "r²SCAN in our DFT code: both charges' relaxations, the points of both curves, and the searches for lower electronic states (190 atoms): 670 s on 32 vCPUs (AMD EPYC 9755).", "r²SCAN relaxation of the perfect supercell, and band edges in the primitive cell, in our DFT code (190 atoms): 12 s on 32 vCPUs (AMD EPYC)."]}